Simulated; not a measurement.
{"formula": "Mg2CdTeSe2", "space_group": "Cmc2_1", "property": "surface energy and band edges", "of": {"face": "(1 0 0)", "terminations": ["CdTe, with MgSe at 2.30 Å beneath it as cut", "MgSe, with MgSe at 1.95 Å beneath it as cut"]}, "method": {"name": "r²SCAN+rVV10 on a slab, with HSE06 for the band edges that are marked so", "program": "dft", "known_error": "In our tests on ten faces, ionisation energies were on average 0.4 eV off in HSE06 and 0.8 in r²SCAN, and up to 1.1 and 1.7 too low (MgO), and seven faces' affinities 0.3 and 0.4 eV off on average, and up to 0.9 and 1.2; the surface energy is untested."}, "notes": ["The cut breaks 3.8 Cd–Se (2.66 Å) and 3.8 Mg–Te (2.78 Å) bonds per nm², for the two new faces together.", "The slab's two sides differ, so its energy and stress are their means, and any pair of numbers is in the order of the terminations.", "The slab is bare and stoichiometric. A learned potential (PET-OMat) chose its cut and starting positions, from which r²SCAN+rVV10 relaxed it, with its middle held. A reconstruction may have been missed.", "The remaining notes are on the crystal's structure and ground state.", "The gap in r²SCAN+rVV10 is typically 20 to 30% too narrow, by our tests.", "With spin–orbit coupling a gap in r²SCAN+rVV10 is usually too narrow, so it needn't be nearer the real one than the gap without."], "values": {"mean_surface_energy_J_per_m2": 0.44, "ionisation_energy_eV": [6.3, 6.26], "electron_affinity_eV": [3.86, 3.81], "ionisation_energy_hse06_eV": [6.55, 6.52], "electron_affinity_hse06_eV": [3.73, 3.7], "mean_tensile_surface_stress_averaged_over_directions_N_per_m": 0.4, "outer_atoms_move_out_from_slab_middle_A": [{"Cd": -0.51, "Te": 0.25}, {"Mg": -0.46, "Se": 0.12}]}, "structure": {"cell": {"a": 13.077, "b": 7.498, "c": 7.064}, "sites": [["Mg", "8b", 0.1778, 0.156, 0], ["Cd", "4a", 0, 0.3163, 0.4743], ["Te", "4a", 0, 0.3206, 0.8734], ["Se", "8b", 0.1733, 0.1613, 0.3641]], "relaxed_in": "r²SCAN+rVV10", "starting_structure": "a calculated one from the Alexandria database", "slab": {"atoms": 36, "thickness_A": 19.6, "surface_cell": {"a": 7.06, "b": 7.5, "gamma": 90.0}}}, "ground_state": {"method": "r²SCAN+rVV10", "program": "dft", "energy_above_hull_meV_per_atom": 57, "magnetic_order": "none"}, "notes_on_the_results": {"notes": ["The values leave out spin–orbit coupling, which takes the crystal's gap from 2.45 to 2.29 eV, and can move both band edges."]}, "run_times": {"this_property": ["The learned potential PET-OMat, first guess at the structure, which DFT may not use (12 atoms): 8 s on 4 vCPUs (AMD EPYC).", "The learned potential PET-OMat, screening and relaxations of candidate slabs, 3 runs (at most 128 atoms): from 47 s (1 face) to 6.8 min (12 faces) on 16 vCPUs (AMD EPYC), summing to 9.0 min.", "r²SCAN+rVV10 single point, 4 runs (cell with vacuum): from 20 s (36 atoms, 9 k-points) to 31 s (60 atoms, 6 k-points) on 16 vCPUs (AMD EPYC), summing to 93 s.", "r²SCAN+rVV10 single point, 3 runs (cell with vacuum): from 28 s (24 atoms, 4 k-points) to 35 s (36 atoms, 2 k-points) on 4 vCPUs (AMD EPYC), summing to 92 s.", "r²SCAN+rVV10 single point, 6 runs: from 14 s (12 atoms, 36 k-points) to 1.8 min (36 atoms, 6 k-points, cell with vacuum) on 4 vCPUs, summing to 4.4 min.", "r²SCAN+rVV10 relaxation in a fixed cell, 3 runs (cell with vacuum, 4 steps): from 59 s (24 atoms, 9 k-points) to 1.8 min (36 atoms, 6 k-points) on 4 vCPUs (Intel Xeon 6975P-C), summing to 3.9 min.", "r²SCAN+rVV10 relaxation in a fixed cell, 3 runs (cell with vacuum, 5 steps): from 35 s (36 atoms, 9 k-points) to 74 s (60 atoms, 6 k-points) on 16 vCPUs (AMD EPYC), summing to 2.6 min.", "r²SCAN+rVV10 single point with band energies, 3 runs (cell with vacuum): from 46 s (36 atoms, 9 k-points, bands at 16 k-points) to 2.0 min (60 atoms, 6 k-points, bands at 14 k-points) on 16 vCPUs (AMD EPYC), summing to 3.5 min.", "r²SCAN+rVV10 single point with band energies, 2 runs (12 atoms, bands at 1 k-point): 14 s (3×3×3 k-mesh) and 18 s (36 k-points) on 4 vCPUs (AMD EPYC).", "HSE06 single point (12 atoms, 36 k-points): 14 s on 16 vCPUs (AMD EPYC).", "HSE06 single point, 3 runs (cell with vacuum): from 41 s (24 atoms, 4 k-points) to 52 s (36 atoms, 2 k-points) on 16 vCPUs (AMD EPYC), summing to 2.2 min.", "Together these used 5.8 vCPU-hours.", "These runs were for 3 cuts of its faces together."]}}